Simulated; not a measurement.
{"formula": "SrMnSi2O6", "space_group": "C2/c", "property": "band gap", "method": {"name": "HSE06, without phonons or spin–orbit coupling", "program": "dft", "known_error": "We have no test on such salts of divalent manganese, and in our tests on ten ionic halides without moments, to which it gave 4 to 6 eV, HSE06 was 1.1 to 2.6 eV narrower than the measured band gap."}, "notes": ["HSE06's band edges were sought on its k-mesh, at points where the ground state's bands lie at or near their edges, and where its own levels pointed to a narrower gap. So a place that symmetry doesn't fix is usually taken from those bands, and is only rough.", "Excitations within a partly filled d shell can absorb light far below this gap.", "Coordinates of k are in the reciprocal axes of the conventional cell.", "The remaining notes are on the crystal's structure and ground state.", "r²SCAN+U can choose the wrong magnetic order, or give one to a crystal that really has none."], "values": {"band_gap_eV": 4.77, "gap_type": "indirect", "valence_top_at": "near k = (1.06, 0.06, −0.31)", "conduction_bottom_at": "Γ", "least_direct_gap_eV": 4.94, "least_direct_gap_at": "Γ", "sizes_of_the_largest_moments_within_atomic_spheres_μB": {"Mn": 4.27}}, "structure": {"cell": {"a": 9.997, "b": 9.431, "c": 5.293, "beta": 103.79}, "sites": [["Sr", "4e", 0, 0.194, 0.25], ["Mn", "4e", 0, 0.5971, 0.25], ["Si", "8f", 0.2164, 0.0897, 0.7801], ["O", "8f", 0.1186, 0.4156, 0.148], ["O", "8f", 0.1437, 0.2386, 0.701], ["O", "8f", 0.1557, 0.0159, 0.0186]], "relaxed_in": "r²SCAN+U (U = 1.7 eV on Mn)", "starting_structure": "a guess, made by putting other elements into another crystal's structure, and relaxing or resizing it with learned potentials"}, "ground_state": {"method": "r²SCAN+U", "program": "dft", "energy_above_hull_meV_per_atom": 0, "band_gap_eV": 3.81, "magnetic_order": "antiferromagnetic"}, "run_times": {"this_property": ["HSE06 single point with band energies (20 atoms, 24 k-points, bands at 4 k-points, spin-polarised): 62 s on 16 vCPUs (AMD EPYC)."]}}